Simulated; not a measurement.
{"formula": "Bi13O20", "space_group": "I23", "property": "band gap and magnetic moments under pressure", "method": {"name": "r²SCAN, from cells of slightly less and more volume with the shape and atoms relaxed, at 0 K", "program": "dft", "known_error": "In our tests of r²SCAN on nine mostly stiff crystals without moments, the gap's dE/d ln V was on average 1.0 eV from the measured one and its dE/dP 7 meV per GPa, though a soft crystal's error per GPa can be many times that, and those tests say nothing of a magnet's slopes."}, "notes": ["The slopes leave out spin–orbit coupling, which can change them.", "The remaining notes are on the crystal's structure and ground state.", "r²SCAN can choose the wrong magnetic order, or give one to a crystal that really has none."], "caution": "Some of these results are doubtful; see the notes after them.", "values": {"gap_slope_with_pressure_meV_per_GPa": -14.9, "gap_slope_with_log_volume_eV": 0.86, "least_direct_gap_slope_with_log_volume_eV": 4.68, "log_moment_slope_with_log_volume": null, "hydrostatic_bulk_modulus_GPa": 57.8}, "structure": {"cell": {"a": 10.322}, "sites": [["Bi", "2a", 0, 0, 0], ["Bi", "24f", 0.016, 0.1772, 0.6789], ["O", "8c", 0.1187, 0.1187, 0.1187], ["O", "8c", 0.3133, 0.3133, 0.3133], ["O", "24f", 0.0091, 0.3665, 0.2584]], "relaxed_in": "r²SCAN", "starting_structure": "a calculated one from the Materials Project"}, "ground_state": {"method": "r²SCAN", "program": "dft", "energy_above_hull_meV_per_atom": 24, "band_gap_eV": 0.74, "band_gap_with_spin_orbit_eV": 0.7, "magnetic_order": "ferromagnetic", "kind_of_order_is_decided_in_this_method": false}, "notes_on_the_results": {"notes": ["With 2% less and more volume (steps of 0.02 in ln V), and the shape and atoms relaxed, in the same magnetic order, the pressure changes by +1.22 and −1.10 GPa, which is a bulk modulus of 57.8 GPa.", "The r²SCAN gap changes by −18 meV when squeezed and by +16 meV when stretched, so dE/d ln V is 0.86 eV and dE/dP is −14.9 meV per GPa.", "The least direct gap changes by −92 meV when squeezed and by +95 meV when stretched, so its dE/d ln V is 4.68 eV and its dE/dP is −81.0 meV per GPa.", "The moments are too weak for a slope, at 0.036 μB per atom. From the squeezed cell to the stretched one, the integral of the spin density's size is 0.036, 0.036 and 0.036 μB per atom.", "A slope of under 1 eV in the volume is within the method's error, so even its sign is unsure.", "The remaining notes are on the crystal's structure and ground state.", "The magnetic order is undecided, since the lowest states are too close to rank with confidence.", "The gap depends on the order: in r²SCAN and on the same k-points, another state, with opposed spins and no net moment, has a gap that is 0.06 eV wider.", "Where a spin is spread over several atoms, as here, the gap in r²SCAN was typically about half of HSE06's in our tests."]}, "run_times": {"this_property": ["r²SCAN relaxation in a fixed cell, 3 runs (33 atoms, 5×5×5 k-mesh, spin-polarised): from 72 s (3 steps) to 2.8 min (6 steps) on 16 vCPUs (AMD EPYC), summing to 6.5 min.", "r²SCAN single point with band energies, 3 runs (33 atoms, 5×5×5 k-mesh, bands at 8 k-points, spin-polarised): 37 to 44 s each on 16 vCPUs (AMD EPYC), summing to 2.1 min.", "Together these used 2.3 vCPU-hours."]}}